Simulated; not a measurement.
{"formula": "CuSiO3", "space_group": "Pmma", "property": "shifts of the vibrations at Γ with pressure", "method": {"name": "harmonic modes at Γ, from force constants by displacements in r²SCAN+rVV10, in cells with 2% less and more volume, with the shape and atoms relaxed, in the same magnetic order", "program": "The DFT code, with our own scripts for the modes and their slopes", "known_error": "We haven't tested a magnet's slopes against measurement, but in 14 insulators without moments, half of 62 measured slopes, all under 10 cm⁻¹ per GPa, were met within 0.4."}, "notes": ["A Grüneisen parameter is −d ln ν/d ln V, and a slope is that times the frequency over the bulk modulus, both at zero pressure and 0 K.", "Under 50 cm⁻¹ neither a Grüneisen parameter nor a slope counts as a value, since a small error in the forces can change them much.", "In our tests, two codes' Grüneisen parameters differed by up to 0.15 for lines above 170 cm⁻¹, and mostly by up to 0.4 for those from 90 to 150, and none under 90 was compared. For a line near 90 cm⁻¹ that pressure softens fast, they were −5.9 and −4.4.", "Polar modes are taken at their transverse frequencies.", "Wavevectors q are in the reciprocal axes of the conventional cell.", "The remaining notes are on the crystal's structure and ground state.", "A non-collinear magnetic order, of which none was calculated, may be lower.", "Without a U, the gap in r²SCAN+rVV10 of a compound with moments on an open d shell can be several times too narrow.", "r²SCAN+rVV10 can choose the wrong magnetic order, or give one to a crystal that really has none."], "values": {"highest_mode_slope_cm-1_per_GPa": 3.5, "highest_mode_gruneisen_parameter": 0.15, "least_gruneisen_parameter_of_modes_from_50_cm-1": -0.86, "modes": [{"frequency_cm-1": 48, "symmetry": "B3u", "allowed_in": "infrared", "gruneisen_parameter": null, "slope_cm-1_per_GPa": null, "kinetic_energy_and_motion": "Cu 60%, O 36%"}, {"frequency_cm-1": 123, "symmetry": "Au", "allowed_in": "neither Raman nor infrared", "gruneisen_parameter": -0.2, "slope_cm-1_per_GPa": -0.6, "kinetic_energy_and_motion": "Cu 75%, O 25%"}, {"frequency_cm-1": 137, "symmetry": "B2g", "allowed_in": "Raman", "gruneisen_parameter": 2.8, "slope_cm-1_per_GPa": 7.9, "kinetic_energy_and_motion": "O 87%"}, {"frequency_cm-1": 142, "symmetry": "B1u", "allowed_in": "infrared", "gruneisen_parameter": 0.5, "slope_cm-1_per_GPa": 1.3, "kinetic_energy_and_motion": "Cu 86%"}, {"frequency_cm-1": 175, "symmetry": "B3g", "allowed_in": "Raman", "gruneisen_parameter": 0.41, "slope_cm-1_per_GPa": 1.5, "kinetic_energy_and_motion": "Si 58%, O 42%"}, {"frequency_cm-1": 212, "symmetry": "B3u", "allowed_in": "infrared", "gruneisen_parameter": -0.86, "slope_cm-1_per_GPa": -3.8, "kinetic_energy_and_motion": "O 66%, Cu 32%"}, {"frequency_cm-1": 245, "symmetry": "Ag", "allowed_in": "Raman", "gruneisen_parameter": 1.42, "slope_cm-1_per_GPa": 7.3, "kinetic_energy_and_motion": "O 62%, Si 38%"}, {"frequency_cm-1": 246, "symmetry": "B2u", "allowed_in": "infrared", "gruneisen_parameter": 0.06, "slope_cm-1_per_GPa": 0.3, "kinetic_energy_and_motion": "Si 43%, Cu 34%, O 22%"}, {"frequency_cm-1": 258, "symmetry": "B2g", "allowed_in": "Raman", "gruneisen_parameter": 1.1, "slope_cm-1_per_GPa": 6.0, "kinetic_energy_and_motion": "O 80%, Si 20%"}, {"frequency_cm-1": 312, "symmetry": "B3u", "allowed_in": "infrared", "gruneisen_parameter": 0.44, "slope_cm-1_per_GPa": 2.9, "kinetic_energy_and_motion": "O 51%, Cu 48%"}, {"frequency_cm-1": 339, "symmetry": "B1u", "allowed_in": "infrared", "gruneisen_parameter": 0.52, "slope_cm-1_per_GPa": 3.7, "kinetic_energy_and_motion": "Cu 50%, O 48%"}, {"frequency_cm-1": 365, "symmetry": "Ag", "allowed_in": "Raman", "gruneisen_parameter": 0.82, "slope_cm-1_per_GPa": 6.3, "kinetic_energy_and_motion": "O 91%"}, {"frequency_cm-1": 375, "symmetry": "B1u", "allowed_in": "infrared", "gruneisen_parameter": 0.12, "slope_cm-1_per_GPa": 0.9, "kinetic_energy_and_motion": "O 67%, Si 18%"}, {"frequency_cm-1": 424, "symmetry": "B1g", "allowed_in": "Raman", "gruneisen_parameter": 0.03, "slope_cm-1_per_GPa": 0.2, "kinetic_energy_and_motion": "O 100%"}, {"frequency_cm-1": 473, "symmetry": "B3g", "allowed_in": "Raman", "gruneisen_parameter": 0.02, "slope_cm-1_per_GPa": 0.2, "kinetic_energy_and_motion": "O 90%"}, {"frequency_cm-1": 539, "symmetry": "B3u", "allowed_in": "infrared", "gruneisen_parameter": -0.11, "slope_cm-1_per_GPa": -1.2, "kinetic_energy_and_motion": "O 49%, Si 37%"}, {"frequency_cm-1": 553, "symmetry": "Au", "allowed_in": "neither Raman nor infrared", "gruneisen_parameter": 0.21, "slope_cm-1_per_GPa": 2.4, "kinetic_energy_and_motion": "O 75%, Cu 25%"}, {"frequency_cm-1": 568, "symmetry": "B2g", "allowed_in": "Raman", "gruneisen_parameter": 0.14, "slope_cm-1_per_GPa": 1.7, "kinetic_energy_and_motion": "O 71%, Si 29%"}, {"frequency_cm-1": 577, "symmetry": "B2u", "allowed_in": "infrared", "gruneisen_parameter": 0.18, "slope_cm-1_per_GPa": 2.1, "kinetic_energy_and_motion": "O 76%, Cu 20%"}, {"frequency_cm-1": 711, "symmetry": "Ag", "allowed_in": "Raman", "gruneisen_parameter": 0.09, "slope_cm-1_per_GPa": 1.3, "kinetic_energy_and_motion": "O 68%, Si 32%"}, {"frequency_cm-1": 719, "symmetry": "B1u", "allowed_in": "infrared", "gruneisen_parameter": 0.11, "slope_cm-1_per_GPa": 1.6, "kinetic_energy_and_motion": "O 67%, Si 30%"}, {"frequency_cm-1": 867, "symmetry": "B3g", "allowed_in": "Raman", "gruneisen_parameter": -0.01, "slope_cm-1_per_GPa": -0.1, "kinetic_energy_and_motion": "O 67%, Si 33%; stretches Si–O"}, {"frequency_cm-1": 868, "symmetry": "B2u", "allowed_in": "infrared", "gruneisen_parameter": 0.0, "slope_cm-1_per_GPa": 0.0, "kinetic_energy_and_motion": "O 68%, Si 32%; stretches Si–O"}, {"frequency_cm-1": 934, "symmetry": "B3u", "allowed_in": "infrared", "gruneisen_parameter": 0.26, "slope_cm-1_per_GPa": 5.0, "kinetic_energy_and_motion": "O 64%, Si 36%; stretches Si–O"}, {"frequency_cm-1": 971, "symmetry": "B1u", "allowed_in": "infrared", "gruneisen_parameter": 0.22, "slope_cm-1_per_GPa": 4.5, "kinetic_energy_and_motion": "O 75%, Si 24%; stretches Si–O"}, {"frequency_cm-1": 986, "symmetry": "Ag", "allowed_in": "Raman", "gruneisen_parameter": 0.14, "slope_cm-1_per_GPa": 3.0, "kinetic_energy_and_motion": "O 79%, Si 21%; stretches Si–O"}, {"frequency_cm-1": 1085, "symmetry": "B2g", "allowed_in": "Raman", "gruneisen_parameter": 0.15, "slope_cm-1_per_GPa": 3.5, "kinetic_energy_and_motion": "O 62%, Si 38%; stretches Si–O"}], "bulk_modulus_GPa": 47, "percent_change_of_axes_for_1_percent_of_volume": {"a": 0.61, "b": 0.06, "c": 0.33}}, "structure": {"cell": {"a": 8.578, "b": 2.833, "c": 4.613}, "sites": [["Cu", "2a", 0, 0, 0], ["Si", "2f", 0.25, 0.5, 0.4125], ["O", "2e", 0.25, 0, 0.6014], ["O", "4j", 0.0937, 0.5, 0.2165]], "relaxed_in": "r²SCAN+rVV10", "starting_structure": "a calculated one from the Materials Project"}, "ground_state": {"method": "r²SCAN+rVV10", "program": "dft", "energy_above_hull_meV_per_atom": 56, "magnetic_order": "antiferromagnetic"}, "notes_on_the_results": {"notes": ["Its harmonic spectrum, by frozen waves in a larger cell than the primitive one, has a mode of 14i cm⁻¹ at q = (0, 1/4, 0), so the crystal may distort at 0 K, and all of this is for the undistorted structure.", "The remaining notes are on the crystal's structure and ground state.", "An estimate puts this formula's other structure higher. It rests on a stored DFT result in the DFT code's r²SCAN, shifted by a fit to the scale of the DFT code's r²SCAN+rVV10. Only the shift depends on a structure that a learned potential relaxed."]}, "run_times": {"this_property": ["r²SCAN+rVV10 relaxation in a fixed cell, 6 runs (40 atoms, 96 k-points, spin-polarised): from 24 s (1 step) to 59 s (5 steps) on 16 vCPUs (AMD EPYC), summing to 4.5 min.", "r²SCAN+rVV10 finite-difference Γ-point phonons with their ground state, 3 runs (40 atoms, 36 k-points, spin-polarised): 79 to 91 min each on 16 vCPUs (AMD EPYC), summing to 4.3 h.", "Together these used 70 vCPU-hours."]}}